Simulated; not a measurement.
{"formula": "Pb2Hg4O(NO3)6", "space_group": "Fd-3m", "property": "band gap", "method": {"name": "HSE06, without phonons or spin–orbit coupling, but for the values that name the coupling", "program": "dft", "known_error": "In our tests on 150 semiconductors to which it gave 1 to 4 eV, HSE06 missed the measured gap by 0.3 eV on average, and was up to about 1 eV too narrow in ionic ones."}, "notes": ["The change that spin–orbit coupling makes to the gap is from HSE06 made self-consistent with it."], "values": {"band_gap_eV": 3.5, "gap_type": "direct", "valence_top_at": "Γ", "conduction_bottom_at": "Γ", "least_direct_gap_eV": 3.5, "band_gap_with_spin_orbit_eV": 3.48, "least_direct_gap_with_spin_orbit_eV": 3.48}, "structure": {"origin_choice": 2, "cell": {"a": 15.53}, "sites": [["Pb", "16c", 0, 0, 0], ["Hg", "32e", 0.4539, 0.4539, 0.4539], ["N", "48f", 0.3622, 0.125, 0.125], ["O", "8b", 0.375, 0.375, 0.375], ["O", "48f", 0.2811, 0.125, 0.125], ["O", "96g", 0.0755, 0.0755, 0.8477]], "relaxed_in": "r²SCAN", "starting_structure": "a calculated one from the Materials Project"}, "ground_state": {"method": "r²SCAN", "program": "dft", "energy_above_hull_meV_per_atom": 0, "band_gap_eV": 2.51, "band_gap_with_spin_orbit_eV": 2.46, "magnetic_order": "none"}, "notes_on_the_results": {"notes": ["The valence bands are as high at X, to within 0.01 eV."]}, "run_times": {"this_property": ["HSE06 single point with band energies (62 atoms, 2×2×2 k-mesh, bands at 1 k-point): 24 s on 32 vCPUs (AMD EPYC).", "HSE06 single point (62 atoms, 2×2×2 k-mesh): 35 s on 32 vCPUs (Intel Xeon).", "HSE06+SOC single point (62 atoms, 2×2×2 k-mesh): 2.4 min on 32 vCPUs (AMD EPYC).", "Together these used 1.8 vCPU-hours."]}}